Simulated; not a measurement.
{"formula": "In2Cr2TiS6", "space_group": "C2/m", "property": "magnetic ground state among collinear orders", "method": {"name": "r²SCAN", "program": "dft", "known_error": "On insulators without a U in our tests, it told rightly whether a magnet has a net moment or is an antiferromagnet in 124 of 135, missed measured ordered moments by 0.4 μB on average, and gave an order to 9 of 22 that really have none. Its competing phases and elements may have used one too. Put on one zero, their energies agreed within 0.13 meV per atom in nine of ten, but about one magnetic run in fifty ended in another state."}, "notes": ["The moments are spins alone, and a site's is that within a sphere whose radius is about 0.4 of its atom's shortest bond.", "A label such as S1 counts that element's sites, in the structure's order."], "caution": "Some of these results are doubtful; see the notes after them.", "values": {"magnetic_order": "antiferromagnetic", "kind_of_order_is_decided_in_this_method": false, "net_moment_μB_per_formula_unit": 0.0, "site_moments_μB": {"Cr": [2.71, -2.71], "S1": [0.03, -0.03], "S2": [0.04, -0.04, 0.0]}, "list_of_orders": [{"order": "parallel spins", "energy_meV_per_magnetic_atom": 0}, {"order": "spins opposed in none of the Cr–Cr pairs at 3.49 Å, none at 3.53 Å, none at 7.01 Å and all at 7.59 Å", "energy_meV_per_magnetic_atom": 1.7}, {"order": "the ground state's order (spins opposed in half of the Cr–Cr pairs at 3.49 Å, none at 3.53 Å, all at 7.01 Å and all at 7.59 Å)", "energy_meV_per_magnetic_atom": 1.7}, {"order": "spins opposed in half of the Cr–Cr pairs at 3.49 Å, none at 3.53 Å, all at 7.01 Å and none at 7.59 Å", "energy_meV_per_magnetic_atom": 1.7}, {"order": "spins opposed in all of the Cr–Cr pairs at 3.49 Å, none at 3.53 Å, none at 7.01 Å and all at 7.59 Å", "energy_meV_per_magnetic_atom": 11.9}]}, "structure": {"cell": {"a": 6.035, "b": 10.507, "c": 7.619, "beta": 105.29}, "sites": [["In", "4g", 0, 0.1633, 0], ["Cr", "4h", 0, 0.3316, 0.5], ["Ti", "2c", 0, 0, 0.5], ["S", "4i", 0.2766, 0, 0.3168], ["S", "8j", 0.2289, 0.1674, 0.6846]], "relaxed_in": "r²SCAN", "starting_structure": "a calculated one from the Alexandria database"}, "ground_state": {"method": "r²SCAN", "program": "dft", "energy_above_hull_meV_per_atom": 58}, "notes_on_the_results": {"notes": ["The lowest orders lie so close that the rougher and the final runs rank them differently, so the kind of order isn't decided.", "By their coarse meshes of k-points, the list's energies can be several meV off.", "Spins are opposed in half of the Cr–Cr pairs at 3.47 Å and in none at 3.54 Å. The spins form (1 1 −1) layers 1.6 to 3.1 Å apart, two up and two down.", "This is the lowest state found from 14 collinear starts. The list's distances and energies, per Cr, are from rougher runs with fewer k-points, on the structure relaxed from parallel spins. With the two compared states relaxed and with the full k-points, this state lies 1.1 meV per Cr below parallel spins. The list leaves out further states, from +5.2 up.", "In its magnetic order, a distortion strains the crystal by up to 0.2% and shifts atoms by up to 0.01 Å, which is averaged out in the structure that is given.", "Without a U, the gap in r²SCAN of a compound with moments on an open d shell can be several times too narrow."]}}